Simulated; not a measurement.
{"formula": "LaGaO3", "space_group": "Pnma", "property": "relaxed structure and ground state", "method": {"name": "rev-vdW-DF2", "program": "VASP 6.6.1", "in_general": "The crystal is relaxed with density functional theory in VASP, a plane-wave PAW code, using rev-vdW-DF2, a nonlocal van der Waals functional, with spin. DFT starts from a learned potential's guess (PET-MAD or PET-OMat) where that lies near the starting structure, and from the starting structure too where the guess goes far. A few collinear magnetic orders are tried wherever a moment survives, and the relaxation keeps the starting symmetry unless such an order lowers it. All this is at 0 K, for perfectly ordered crystals, without zero-point energy, spin–orbit coupling or a Hubbard U. VASP gives the energies, forces and stresses, and our own optimiser moves the atoms and the cell, with the stress corrected for the finite cutoff."}, "structure": {"cell": {"a": 5.535, "b": 7.827, "c": 5.538}, "sites": [["La", "4c", 0.0291, 0.25, 0.4936], ["Ga", "4a", 0, 0, 0], ["O", "4c", -0.0125, 0.25, 0.9265], ["O", "8d", 0.2179, 0.5395, 0.7186]], "relaxed_in": "rev-vdW-DF2", "starting_structure": "a measured one from the Crystallography Open Database", "before_relaxation": {"space_group": "Pnma", "cell": {"a": 5.49, "b": 7.771, "c": 5.523}, "sites": [["La", "4c", 0.0175, 0.25, 0.4964], ["Ga", "4a", 0, 0, 0], ["O", "4c", 0.005, 0.25, 0.9335], ["O", "8d", 0.219, 0.5371, 0.72]]}}, "values": {"volume_Å3_per_atom": 12.0, "density_g_per_cm3": 7.1, "formation_energy_eV_per_atom": -2.852, "band_gap_eV": 3.52, "least_direct_gap_eV": 3.62, "magnetic_order": "none"}, "measured": ["Measured at an unlisted temperature: a = 5.490 Å, b = 7.771 Å and c = 5.523 Å (Vasylechko et al., Materials Research Bulletin 35, 333, 2000; COD 1526869). The relaxed volume is 1.8% larger. In the measured cell, the relaxed fractional coordinates put every atom within 0.11 Å of its measured place."], "notes_on_the_results": {"notes": ["Relaxed LaGaO₃: space group Pnma, 20 atoms in the primitive cell, 12.00 Å³ per atom, 7.10 g/cm³", "Neighbours: La has 9 O at 2.41 to 3.03 Å [1 more O at 3.15 Å]. Ga has 6 O (2 at 1.99 and 4 at 2.00 Å) [GaO₆ octahedron]. O1 has 2 Ga at 2.00 Å (156° apart) and 3 La (1 at 2.41, 1 at 2.58 and 1 at 3.03 Å). O2 has 2 Ga at 1.99 and 2.00 Å (157° apart) and 3 La (1 at 2.44, 1 at 2.64 and 1 at 2.79 Å). The shortest La–Ga distance is 3.26 Å, La–La 3.86 Å and Ga–Ga 3.91 Å.", "Formation energy: −2.852 eV per atom, from double hcp La (space group P6_3/mmc), α-Ga (space group Cmce) and O₂ molecules.", "Magnetism: no moments survive from a start with parallel spins.", "Band gap (rev-vdW-DF2): 3.52 eV, indirect, from the zone-boundary point k = (0.5, 0, 0.5) to Γ. The least direct gap is 3.62 eV, at Γ. Here k is in the reciprocal axes of the conventional cell."]}, "run_times": {"this_calculation": ["VASP, rev-vdW-DF2 single point, 2 runs (20 atoms): 96 s (24 k-points, spin-polarised, light settings) and 1.9 min (96 k-points) on 32 vCPUs.", "The learned potential PET-OMat, finite-difference Hessian to precondition DFT's relaxation (20 atoms): 13 s on 4 vCPUs (Intel Xeon).", "VASP, rev-vdW-DF2 relaxation (20 atoms, 24 k-points, 6 steps): 6.5 min on 32 vCPUs (AMD EPYC).", "VASP, rev-vdW-DF2 single point with band energies (20 atoms, 36 k-points, bands at 89 k-points): 3.6 min on 32 vCPUs (AMD EPYC).", "Together these used 7.3 vCPU-hours."]}}